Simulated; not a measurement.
{"layers_of": "NH", "formula": "HN", "series": "Only the coverage changes.", "face": "ScSi(010)", "about": "Part of a network of reactions for the thermal atomic layer deposition of ScSi on itself. The slab was cut from the crystal at rev-vdW-DF2's lattice (a = 3.975, b = 9.870, c = 3.658 Å), and is 7.6 Å thick, with its lowest 50% of atoms held and Sc and Si outermost. In rev-vdW-DF2 it had the lowest surface energy of 26 endings of 9 low-index faces that aren't polar, each in its smallest cell, at chemical potentials midway between those of the film's equilibria with its two neighbouring solids. In rev-vdW-DF2's tests of this slab with Cl, CO and an adatom, a finer k-mesh than the energies' moved an energy of adsorption by up to 0.01 eV (0.6%), a wider cell (where the site was the same) by 0.007 eV (0.3%), and more held layers by 0.02 eV (1.1%), where the percentages are of those energies' mean size. Its low work function can bring the program's warning of density in the vacuum, but 7.5 Å more vacuum moved the energies of HN(CH₃)₂, CH₃ and Br by at most 0.001 eV (0.1% of their binding).", "method": "Plane-wave PAW DFT in our DFT code. rev-vdW-DF2 made the structures and vibrations, from starts that learned potentials proposed, and r²SCAN+rVV10, optB88-vdW and RPBE are single points on those structures. optB88-vdW is close kin to rev-vdW-DF2, so their agreement shows little. RPBE has no dispersion, so it binds large fragments too weakly, to the slab and to each other. A star marks what is adsorbed. Energies are electronic, with no zero-point energy unless they say so. PET-MAD ran with D3 dispersion. The slab is Sc32Si32, with its lowest 32 atoms held, in a cell of 1.16 nm² by 25 Å, with a dipole correction. Its k-mesh is 2×2 shifted for structures and 3×3 for energies, which are extrapolated from a Gaussian smearing of 0.2 eV. Each energy had a search for lower electronic states. rev-vdW-DF2's also tested for a magnet, and the other methods have spin only where it found one. Each layer is the lowest that was found with every copy whole and touching the slab, and with no atom of the slab over about 1.8 Å from its site. It has to repeat with the cell, so an order that doesn't fit is missed. Copies may not come within bonding distance, of about 1.25 single bonds, except by metal, Si or B atoms, or as bare P. Nothing here tests a layer against breaking up, or against a compound of the film.", "known_errors": ["Against 9 binding energies of H, O and small molecules on Ru, Rh and Ir, derived from measurements, the mean absolute error was 0.33 eV (29% of the mean size) in rev-vdW-DF2, 0.49 (43%) in r²SCAN+rVV10, 0.33 (29%) in optB88-vdW and 0.29 (25%) in RPBE. In rev-vdW-DF2, all of them were too strong. RPBE's error is mostly that of NH₃ and two alkanes, which it binds too weakly or not at all. In rev-vdW-DF2, 7 differences between them of over 0.2 eV (0.61 on average) were 25% off, and 100% had the right sign. So rev-vdW-DF2 missed our pass mark (0.2 eV and 25%, with differences under 50% off and 85% right in sign). Trends between faces are barely tested. No measured case had a halogen, a precursor or a large ligand, or was on Mo or a compound.", "Against the 7 densest layers seen in vacuum on Ru and Rh, the mean absolute error was 0.10 of a layer (17% of the mean size) in rev-vdW-DF2, 0.14 (23%) in r²SCAN+rVV10, 0.10 (17%) in optB88-vdW and 0.08 (14%) in RPBE. Ours end where one more molecule binds by under 30 kT, partly at assumed temperatures, and Cl's and Br's were 56% and 31% too dense in rev-vdW-DF2, though slow sticking may limit the measured ones. Against 2 measured falls of binding with coverage on Ru, the mean absolute error was 0.18 eV (41% of the mean size) in rev-vdW-DF2, 0.15 (34%) in r²SCAN+rVV10, 0.18 (40%) in optB88-vdW and 0.07 (16%) in RPBE. So rev-vdW-DF2 met our pass mark (20% in the layers, and 0.2 eV and 50% in the falls). No measured case was of a large ligand, or on Mo or a compound.", "For 42 random fragments and faces, a search twice as long from another seed differed by 0.010 eV a copy on average over 216 counts (4% of their mean change with coverage), and 0.24 at worst, where no atom of the slab had moved by over 0.8 Å. Where one had, it was 0.037 eV a copy on average over 69 counts (11% of their mean change with coverage), and 0.23 at worst.", "In 54 random cases with no spin in the narrower cells, VASP's r²SCAN+rVV10 gave the changes in a copy's mean energy with coverage within 0.011 eV of this program's on average (2.4% of their mean size), and 0.05 eV at worst."], "search": "At each count the learned potential PET-MAD began 64 to 112 relaxations, of ordered and random arrangements and of changes to the lowest. Another learned potential also ranked the lowest, with short anneals. DFT relaxed up to 4 of each count, and a lower one may exist.", "reaction": "NH3(g) → NH* + H2(g)", "how_to_read": "A further copy's energy is the mean for those added since the row before. Structures have z from the clean slab's highest atom. Distances between copies leave out H. Only the last listed copy vibrates, with everything else still, and it needn't be a typical one.", "clean_face_in_rev-vdW-DF2": {"sides_Å": [[10.8, 0.0], [-0.9, 10.77]], "repeats_of_its_smallest_cell": 8, "work_function_eV": 2.93, "highest_atoms_Å": "Si 6.81 7.40 -2.08; Si 1.41 7.40 -2.08; Si 4.34 4.71 -2.08; Si 7.26 2.02 -2.08; Si 9.74 4.71 -2.08; Si 1.86 2.02 -2.08; Si 3.89 10.10 -2.08; Si 9.29 10.10 -2.08; Si 5.58 6.06 -0.42; Si 0.17 6.06 -0.42; Si 3.10 3.37 -0.42; Si 6.02 0.67 -0.42; Si 8.50 3.37 -0.42; Si 0.62 0.67 -0.42; Si 2.65 8.75 -0.42; Si 8.05 8.75 -0.42; Sc 8.28 6.06 0.00; Sc 2.87 6.06 0.00; Sc 5.80 3.37 0.00; Sc 8.72 0.67 0.00; Sc 0.40 3.37 0.00; Sc 3.32 0.67 0.00; Sc 5.35 8.75 0.00; Sc -0.05 8.75 0.00"}, "layers": [{"copies": 1, "per_nm²": 0.9, "each_further_copy_eV": {"rev-vdW-DF2": -0.46, "r²SCAN+rVV10": -0.4, "optB88-vdW": -0.54, "RPBE": -0.01, "range": "0.53 eV, 150% of their mean size (0.14 eV without RPBE)", "signs": "too near zero to tell"}, "in_rev-vdW-DF2": {"copies_by_their_bonds": {"N to 2 Sc and 1 Si": 1}, "bonds_to_the_slab_Å": {"N–Sc": "2.16", "N–Si": "1.86"}, "mean_bader_charge_e": -1.4, "work_function_eV": 2.98, "largest_move_of_a_slab_atom_Å": 0.16, "the_last_copy's_wavenumbers_cm-1": "332 337 466 637 779 3316", "structure_Å": "N 0.57 10.66 1.08; H 0.20 11.00 1.97"}}, {"copies": 4, "per_nm²": 3.4, "each_further_copy_eV": {"rev-vdW-DF2": -0.72, "r²SCAN+rVV10": -0.72, "optB88-vdW": -0.82, "RPBE": -0.21, "range": "0.61 eV, 99% of their mean size (0.10 eV without RPBE)", "signs": "agree"}, "mean_of_all_copies_eV": {"rev-vdW-DF2": -0.66, "r²SCAN+rVV10": -0.64, "optB88-vdW": -0.75, "RPBE": -0.16}, "in_rev-vdW-DF2": {"copies_by_their_bonds": {"N to 2 Sc and 1 Si": 4}, "bonds_to_the_slab_Å": {"N–Sc": "2.19 to 2.20", "N–Si": "1.86"}, "to_the_nearest_other_copy_Å": "2.74", "mean_bader_charge_e": -1.38, "work_function_eV": 2.72, "largest_move_of_a_slab_atom_Å": 0.21, "the_last_copy's_wavenumbers_cm-1": "358 369 464 608 736 3311", "structure_Å": "N 6.47 7.10 0.97; H 6.26 6.84 1.95; N 1.76 7.71 0.97; H 1.96 7.96 1.95; N 3.61 9.72 0.97; H 3.37 9.49 1.95; N 4.61 5.08 0.97; H 4.85 5.31 1.95"}}, {"copies": 6, "per_nm²": 5.2, "mean_of_all_copies_eV": {"rev-vdW-DF2": -0.61, "r²SCAN+rVV10": -0.61, "optB88-vdW": -0.72, "RPBE": -0.13}, "in_rev-vdW-DF2": {"copies_by_their_bonds": {"N to 2 Sc and 1 Si": 5, "N to 2 Sc": 1}, "bonds_to_the_slab_Å": {"N–Sc": "2.03 to 2.25", "N–Si": "1.80 to 1.87"}, "to_the_nearest_other_copy_Å": "2.71 to 3.01", "mean_bader_charge_e": -1.33, "work_function_eV": 2.97, "largest_move_of_a_slab_atom_Å": 0.87, "the_last_copy_is_bonded": "N to 2 Sc and 1 Si", "the_last_copy's_wavenumbers_cm-1": "317 480 531 790 939 3185", "structure_Å": "N 9.71 10.41 0.99; H 9.90 10.61 1.97; N 3.42 9.85 0.98; H 3.29 9.54 1.96; N 1.66 7.78 0.96; H 1.86 8.00 1.94; N 1.56 1.70 1.06; H 1.22 1.48 2.01; N 4.91 2.32 1.74; H 4.67 2.66 2.68; N 5.99 10.99 0.87; H 5.48 11.46 1.64"}}, {"copies": 8, "per_nm²": 6.9, "mean_of_all_copies_eV": {"rev-vdW-DF2": -0.62, "r²SCAN+rVV10": -0.59, "optB88-vdW": -0.71, "RPBE": -0.11}, "in_rev-vdW-DF2": {"copies_by_their_bonds": {"N to 2 Sc and 1 Si": 5, "N to 2 Sc and 2 Si": 3}, "bonds_to_the_slab_Å": {"N–Sc": "2.15 to 2.33", "N–Si": "1.83 to 2.00"}, "to_the_nearest_other_copy_Å": "2.78 to 3.03", "mean_bader_charge_e": -1.43, "work_function_eV": 2.42, "largest_move_of_a_slab_atom_Å": 0.31, "the_last_copy_is_bonded": "N to 2 Sc and 1 Si", "the_last_copy's_wavenumbers_cm-1": "320 399 494 649 833 3295", "structure_Å": "N 1.98 8.04 1.04; H 2.30 8.41 1.95; N 7.38 8.02 1.05; H 7.73 8.37 1.94; N 2.41 2.62 1.04; H 2.71 3.00 1.94; N 9.25 10.06 0.65; H 9.30 10.10 1.68; N 4.24 4.67 0.67; H 4.28 4.69 1.70; N 6.61 1.42 1.03; H 6.33 1.09 1.96; N 3.87 10.09 0.66; H 3.86 10.09 1.70; N 9.31 2.78 0.99; H 8.89 3.18 1.84"}}, {"copies": 10, "per_nm²": 8.6, "mean_of_all_copies_eV": {"rev-vdW-DF2": -0.62, "r²SCAN+rVV10": -0.63, "optB88-vdW": -0.73, "RPBE": -0.12}, "in_rev-vdW-DF2": {"copies_by_their_bonds": {"N to 2 Sc and 1 Si": 9, "N to 2 Sc": 1}, "bonds_to_the_slab_Å": {"N–Sc": "2.03 to 2.27", "N–Si": "1.79 to 1.89"}, "to_the_nearest_other_copy_Å": "2.67 to 3.10", "mean_bader_charge_e": -1.35, "work_function_eV": 2.76, "largest_move_of_a_slab_atom_Å": 0.89, "the_last_copy_is_bonded": "N to 2 Sc and 1 Si", "the_last_copy's_wavenumbers_cm-1": "330 470 539 772 929 3225", "structure_Å": "N 9.50 2.52 0.96; H 9.24 2.70 1.94; N 4.87 2.33 1.81; H 4.63 2.63 2.76; N 3.54 9.82 0.99; H 3.37 9.53 1.97; N 0.71 5.20 0.94; H 0.41 5.63 1.83; N 1.69 7.86 0.96; H 1.87 8.10 1.95; N 7.49 8.19 0.90; H 7.94 8.74 1.64; N 7.55 4.34 1.02; H 7.78 4.10 1.99; N 1.64 1.51 1.02; H 1.27 1.29 1.95; N 9.71 10.32 0.89; H 9.90 10.55 1.87; N 6.08 11.03 0.87; H 5.59 11.46 1.67"}}, {"copies": 12, "per_nm²": 10.3, "mean_of_all_copies_eV": {"rev-vdW-DF2": -0.64, "r²SCAN+rVV10": -0.65, "optB88-vdW": -0.76, "RPBE": -0.13}, "in_rev-vdW-DF2": {"copies_by_their_bonds": {"N to 2 Sc and 1 Si": 10, "N to 2 Sc": 2}, "bonds_to_the_slab_Å": {"N–Sc": "2.01 to 2.20", "N–Si": "1.78 to 1.84"}, "to_the_nearest_other_copy_Å": "2.63 to 3.03", "mean_bader_charge_e": -1.34, "work_function_eV": 2.85, "largest_move_of_a_slab_atom_Å": 0.86, "the_last_copy_is_bonded": "N to 2 Sc and 1 Si", "the_last_copy's_wavenumbers_cm-1": "408 445 507 608 804 3325", "structure_Å": "N 9.68 10.43 0.97; H 9.85 10.74 1.94; N 0.44 5.23 0.85; H -0.06 5.69 1.64; N 6.87 0.48 0.85; H 6.37 0.94 1.63; N 4.68 2.27 1.92; H 4.48 2.37 2.92; N 9.27 7.26 1.92; H 9.15 7.45 2.92; N 4.25 5.48 1.11; H 4.46 5.73 2.09; N 6.04 7.42 1.11; H 5.80 7.19 2.09; N 1.59 7.89 1.02; H 1.84 8.05 2.01; N 3.41 9.87 1.02; H 3.28 9.61 2.01; N 7.33 4.44 0.78; H 7.58 4.20 1.75; N 9.32 2.61 0.85; H 9.06 2.85 1.82; N 1.56 1.60 0.97; H 1.26 1.40 1.94"}}, {"copies": 13, "per_nm²": 11.2, "mean_of_all_copies_eV": {"rev-vdW-DF2": -0.61, "r²SCAN+rVV10": -0.63, "optB88-vdW": -0.7, "RPBE": -0.07}, "in_rev-vdW-DF2": {"copies_by_their_bonds": {"N to 2 Sc and 1 Si": 13}, "bonds_to_the_slab_Å": {"N–Sc": "2.08 to 2.25", "N–Si": "1.78 to 1.89"}, "to_the_nearest_other_copy_Å": "2.64 to 2.92", "mean_bader_charge_e": -1.37, "work_function_eV": 2.31, "largest_move_of_a_slab_atom_Å": 0.45, "the_last_copy's_wavenumbers_cm-1": "418 435 506 618 867 3314", "structure_Å": "N 1.47 9.52 1.00; H 1.76 9.32 1.97; N 7.63 4.48 1.00; H 7.86 4.20 1.96; N 3.41 7.74 0.95; H 3.20 8.00 1.92; N 9.57 2.69 0.95; H 9.29 2.88 1.92; N 1.21 1.29 0.81; H 0.72 0.79 1.56; N 5.01 5.41 0.81; H 5.47 5.95 1.56; N 3.72 2.79 0.82; H 3.24 3.24 1.61; N 4.21 10.48 0.93; H 4.43 10.70 1.91; N 6.90 1.67 0.93; H 6.70 1.42 1.91; N 6.96 7.92 0.93; H 7.23 8.15 1.90; N 8.79 9.90 0.93; H 8.58 9.62 1.90; N -0.79 6.94 1.02; H -0.57 6.74 2.01; N 1.21 5.10 1.02; H 0.96 5.33 1.99"}}, {"copies": 14, "per_nm²": 12.0, "each_further_copy_eV": {"rev-vdW-DF2": 0.96, "r²SCAN+rVV10": 0.93, "optB88-vdW": 0.89, "RPBE": 1.76, "range": "0.87 eV, 77% of their mean size (0.07 eV without RPBE)", "signs": "agree"}, "mean_of_all_copies_eV": {"rev-vdW-DF2": -0.49, "r²SCAN+rVV10": -0.52, "optB88-vdW": -0.59, "RPBE": 0.06}, "in_rev-vdW-DF2": {"copies_by_their_bonds": {"N to 2 Sc and 1 Si": 13, "H to 2 Sc; N to 3 Sc and 2 Si": 1}, "bonds_to_the_slab_Å": {"H–Sc": "2.29", "N–Sc": "2.06 to 2.40", "N–Si": "1.78 to 1.91"}, "to_the_nearest_other_copy_Å": "2.62 to 2.95", "mean_bader_charge_e": -1.38, "work_function_eV": 2.33, "largest_move_of_a_slab_atom_Å": 0.47, "the_last_copy_is_bonded": "N to 2 Sc and 1 Si", "the_last_copy's_wavenumbers_cm-1": "293 376 582 694 872 3290", "structure_Å": "N 1.71 0.08 1.00; H 1.45 0.33 1.96; N 6.26 5.02 1.00; H 5.99 5.26 1.96; N 3.21 9.36 0.82; H 2.74 8.83 1.55; N 7.93 2.75 0.82; H 8.43 3.27 1.55; N 10.55 1.81 0.99; H 10.77 1.54 1.96; N 4.37 6.83 0.99; H 4.65 6.63 1.96; N 9.92 5.14 0.98; H 10.20 5.35 1.95; N 0.99 7.18 0.98; H 0.81 6.89 1.95; N 8.91 9.82 0.96; H 8.75 9.60 1.96; N 7.06 7.80 0.96; H 7.26 7.98 1.96; N 9.43 7.48 -0.13; H 9.41 7.50 0.90; N 2.15 4.23 1.00; H 2.37 4.03 1.99; N 4.14 2.40 1.02; H 3.90 2.63 1.99; N 6.65 0.10 0.84; H 6.15 0.55 1.62"}}, {"copies": 16, "per_nm²": 13.8, "mean_of_all_copies_eV": {"rev-vdW-DF2": -0.39, "r²SCAN+rVV10": -0.4, "optB88-vdW": -0.51, "RPBE": 0.15}, "in_rev-vdW-DF2": {"copies_by_their_bonds": {"N to 2 Sc and 1 Si": 10, "N to 2 Sc and 2 Si": 3, "N to 1 Sc and 1 Si": 1, "N to 2 Sc": 1, "H to 1 Sc; N to 3 Sc and 1 Si": 1}, "bonds_to_the_slab_Å": {"H–Sc": "2.29", "N–Sc": "2.01 to 2.44", "N–Si": "1.71 to 2.02"}, "to_the_nearest_other_copy_Å": "2.53 to 3.18", "mean_bader_charge_e": -1.4, "work_function_eV": 2.92, "largest_move_of_a_slab_atom_Å": 1.65, "the_last_copy_is_bonded": "N to 2 Sc and 1 Si", "the_last_copy's_wavenumbers_cm-1": "421 489 550 580 830 3352", "structure_Å": "N 7.15 7.73 0.56; H 7.14 7.96 1.58; N 3.71 4.27 0.86; H 3.39 4.00 1.80; N 6.42 10.42 1.69; H 6.74 10.29 2.66; N 0.88 5.24 0.79; H 0.49 5.59 1.68; N 9.11 9.56 0.76; H 8.58 9.54 1.65; N 0.55 10.34 2.33; H 1.42 10.52 2.83; N 2.22 2.04 0.86; H 2.46 2.36 1.81; N 4.99 1.78 1.76; H 4.79 2.06 2.73; N 7.51 2.30 0.92; H 7.80 2.67 1.83; N 9.26 4.14 0.90; H 9.28 3.64 1.80; N 9.57 7.01 2.60; H 9.61 6.83 3.61; N 10.46 1.52 1.26; H 10.26 1.47 2.27; N 4.54 7.21 -0.02; H 4.24 7.51 0.92; N 1.81 7.75 1.07; H 2.31 7.91 1.96; N 6.41 5.31 1.29; H 5.82 5.58 2.09; N 3.55 9.69 0.93; H 3.41 9.62 1.94"}}], "denser_layers": "With 17 copies PET-MAD's relaxations left no such layer: two copies came within bonding distance (32 starts). DFT didn't try that count. So the last row is where the search ended, and a real layer may saturate before or after it.", "unevenness": "In rev-vdW-DF2 these counts lie above patches of a thinner and a denser layer: 6 (0.20 eV a cell), 8 (0.19 eV a cell), 14 (0.43 eV a cell). Either the copies gather into islands, or the denser layer rebuilds the face, or the cell or the search missed a lower arrangement.", "lower_structures": ["In rev-vdW-DF2, with 16 in the cell, a start in which one of the slab's atoms left its site ended 0.17 eV a cell lower, so that layer is at best metastable."], "whether_the_methods_agree_on_further_copies": {"margin_eV": 0.05, "on_each_member's_sign": {"agree": 2, "disagree": 0, "too_close_to_tell": 1}, "on_each_pair's_order": {"agree": 3, "disagree": 0}}, "doubts": ["Some of these results are doubtful; see the notes after them."], "notes_on_the_results": {"doubts": ["With 6, 10, 12, 16 in the cell, atoms of the slab move by up to 1.6 Å, which the listed structures don't show. So those energies include a lifting of atoms or a rebuilding of the face, which wasn't searched for itself. They can lie several eV a cell above the lowest, so no further copy's energy is listed between such a row and the next."]}, "run_times": ["a search for a fragment's layers with the learned potential PET-MAD (100 atoms): 2,730 s on 16 vCPUs (AMD EPYC).", "anneals by molecular dynamics, and relaxations with a learned potential, and not DFT, 9 runs (66 to 96 atoms): 82 to 141 s each on one shared H100.", "relaxations with a learned potential, and not DFT, 9 runs (66 to 96 atoms): 1 to 3 s each on one shared H100.", "rev-vdW-DF2 relaxation of a slab in our DFT code, 37 runs (64 to 96 atoms): 58 to 292 s each on 16 vCPUs (AMD EPYC, Intel Xeon).", "rev-vdW-DF2 single point on a slab in our DFT code, with a search for lower electronic states, 11 runs (64 to 96 atoms): 26 to 749 s each on 16 vCPUs (AMD EPYC, Intel Xeon).", "r²SCAN+rVV10 single point on a slab in our DFT code, with a search for lower electronic states, 10 runs (64 to 96 atoms): 99 to 256 s each on 16 vCPUs (AMD EPYC, Intel Xeon).", "optB88-vdW single point on a slab in our DFT code, with a search for lower electronic states, 10 runs (64 to 96 atoms): 34 to 171 s each on 16 vCPUs (AMD EPYC, Intel Xeon).", "RPBE single point on a slab in our DFT code, with a search for lower electronic states, 10 runs (64 to 96 atoms): 42 to 259 s each on 16 vCPUs (AMD EPYC, Intel Xeon).", "rev-vdW-DF2 force constants of an adsorbate by finite differences in our DFT code, 9 runs (66 to 96 atoms): 197 to 395 s each on 16 vCPUs (AMD EPYC, Intel Xeon)."]}